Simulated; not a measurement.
{"formula": "CuGaTeSe", "space_group": "R3m", "property": "Seebeck coefficient against doping and temperature", "of": {"carriers": "electrons"}, "method": {"name": "Boltzmann equation at a constant relaxation time, on r²SCAN's bands with spin–orbit coupling and without rVV10", "program": "The DFT code and BoltzTraP2 26.3.1", "known_error": "In our tests on six undoped semimetals at 300 K, it had the wrong sign in four, and missed the measured coefficients by 9 to 177 μV/K. In later tests with the DFT code on ScAs and WSi₂, whose bands overlap by over 1 eV, it had the right signs, and missed their small coefficients by up to 7 μV/K. Our only test on a doped crystal whose bands overlap by over 0.1 eV in r²SCAN was Cu₃SbSe₄, which is really a semiconductor, and there it missed measured coefficients by up to 340 μV/K."}, "notes": ["BoltzTraP2 interpolated the bands from 725 k-points that symmetry leaves distinct, and misses further points near the edges by about 6 meV.", "Each mass is that of one parabolic band with as many electrons and the same conductivity or Seebeck coefficient. Those are of the electrons alone, and count the undoped crystal's own among them.", "The values without an axis are for grains of all orientations side by side.", "While one sign of carrier conducts, the coefficient depends on how the relaxation time changes with energy, and not on its length. The second set of values has scattering in proportion to the density of states, which in doped crystals missed measurements by more, nearly always falling short, and sometimes had the wrong sign. Among undoped semimetals it had the measured sign in CoSi, NbP, NbAs, TaAs and ScAs, but on r²SCAN's bands not in Fe₂VAl.", "Doping only moves the Fermi level in the static crystal's bands, which is crude at 10²¹ per cm³. Phonon drag and polarons are left out, and whether the crystal can be so doped or so heated isn't calculated.", "The remaining notes are on the crystal's structure and ground state.", "r²SCAN+rVV10 puts Cu's and Ag's filled d levels too high, so such a compound's gap is typically 0.6 to 1.1 eV too narrow, and can close."], "caution": "Some of these results are doubtful; see the notes after them.", "structure": {"cell": {"a": 4.142, "c": 19.893}, "sites": [["Cu", "3a", 0, 0, 0], ["Ga", "3a", 0, 0, 0.4973], ["Te", "3a", 0, 0, 0.3687], ["Se", "3a", 0, 0, 0.8782]], "relaxed_in": "r²SCAN+rVV10", "starting_structure": "a calculated one from the Alexandria database"}, "values": {"net_doping_per_cm3": [1e+18, 1e+19, 1e+20, 1e+21], "seebeck_coefficient_microvolt_per_K": {"300 K": [-40, -41, -44, -45], "600 K": [-59, -60, -64, -67], "900 K": [-61, -61, -65, -75]}, "seebeck_coefficient_with_scattering_by_density_of_states_microvolt_per_K": {"300 K": [-21, -22, -24, -22], "600 K": [-26, -26, -30, -46], "900 K": [-29, -30, -33, -54]}, "seebeck_coefficient_by_axis_microvolt_per_K": {"a": {"300 K": [-31, -31, -35, -44], "600 K": [-46, -47, -52, -64], "900 K": [-46, -46, -51, -69]}, "c": {"300 K": [-77, -76, -74, -46], "600 K": [-110, -110, -108, -78], "900 K": [-122, -121, -120, -95]}}, "conductivity_over_relaxation_time_1e18_per_ohm_m_s": {"300 K": [46, 46, 49, 91], "600 K": [54, 54, 56, 90], "900 K": [63, 63, 65, 92]}, "conductivity_over_relaxation_time_by_axis_1e18_per_ohm_m_s": {"a": {"300 K": [54, 55, 57, 100], "600 K": [64, 64, 67, 100], "900 K": [76, 76, 78, 100]}, "c": {"300 K": [28, 28, 32, 70], "600 K": [33, 33, 36, 67], "900 K": [38, 38, 41, 67]}}, "undoped_seebeck_coefficient_microvolt_per_K": {"300 K": -40, "600 K": -59, "900 K": -61}, "undoped_seebeck_coefficient_with_scattering_by_density_of_states_microvolt_per_K": {"300 K": -21, "600 K": -26, "900 K": -29}, "undoped_seebeck_coefficient_by_axis_microvolt_per_K": {"a": {"300 K": -31, "600 K": -46, "900 K": -46}, "c": {"300 K": -77, "600 K": -110, "900 K": -122}}, "undoped_conductivity_over_relaxation_time_1e18_per_ohm_m_s": {"300 K": 46, "600 K": 54, "900 K": 63}, "undoped_conductivity_over_relaxation_time_by_axis_1e18_per_ohm_m_s": {"a": {"300 K": 54, "600 K": 64, "900 K": 76}, "c": {"300 K": 28, "600 K": 33, "900 K": 38}}, "undoped_carriers_of_each_sign_per_cm3": {"300 K": 2.7e+20, "600 K": 3.9e+20, "900 K": 5.3e+20}, "fermi_level_above_the_conduction_band_bottom_eV": {"300 K": [0.1, 0.1, 0.11, 0.2], "600 K": [0.09, 0.09, 0.1, 0.19], "900 K": [0.08, 0.08, 0.09, 0.19]}, "conductivity_mass_in_electron_masses": {"300 K": [0.27, 0.27, 0.28, 0.34], "600 K": [0.32, 0.32, 0.32, 0.38], "900 K": [0.37, 0.37, 0.38, 0.42]}, "seebeck_mass_in_electron_masses": {"300 K": [1.6, 1.6, 1.7, 1.8], "600 K": [1.7, 1.7, 1.7, 1.7], "900 K": [1.6, 1.6, 1.6, 1.5]}, "highest_power_factor_over_relaxation_time_1e10_W_per_m_K2_s": {"300 K": 19, "600 K": 41, "900 K": 52}, "doping_at_that_power_factor_per_cm3": {"300 K": 8e+20, "600 K": 1e+21, "900 K": 1e+21}, "seebeck_coefficient_at_that_power_factor_microvolt_per_K": {"300 K": -48, "600 K": -68, "900 K": -75}, "overlap_of_these_bands_eV": 0.3}, "ground_state": {"method": "r²SCAN+rVV10", "program": "dft", "energy_above_hull_meV_per_atom": 114, "magnetic_order": "none"}, "notes_on_the_results": {"notes": ["The undoped crystal's own electrons and holes change the coefficient by 10 μV/K or more up to 10²¹ per cm³ at 300 K, up to 10²¹ at 600 K and up to 10²¹ at 900 K, and the second set's often at heavier doping and lower temperature too. Those values hang on the overlap, and on giving electrons and holes the same relaxation time. r²SCAN can close a real gap. HSE06 gives these bands no gap.", "The bands have an overlap of 0.30 eV, against an overlap of 0.49 eV without spin–orbit coupling. A narrow gap or an overlap can change much with the method, and these results with it.", "Within 0.3 eV of their bottom, the conduction bands have minima at a point near k = (0.03, 0.16, 0.2) (12 valleys, in one spin–orbit branch) and at the zone-boundary point k = (0, 0.5, 1) (3 valleys). Here k is in the reciprocal axes of the conventional cell. Valleys with a barrier of under 15 meV between them count as one. Where the coupling parts the spins, a valley that is named for a point may lie beside it.", "If the real crystal has a gap, even HSE06 may leave it too narrow or closed, since the structure was relaxed without one, which can move the bonds that set it.", "The undoped values hang on the overlap, and the coefficient above all on the assumption that electrons and holes have the same relaxation time.", "The highest power factor is sought among the dopings of 10¹⁷ to 10²¹ per cm³ that give the coefficient the carriers' own sign, and leave the Fermi level within 0.5 eV of the overlap. At 900 K it is still rising at one of those limits. At 300, 600 and 900 K its coefficient is under 100 μV/K in size, so the carriers' own conduction of heat would leave a poor thermoelectric.", "The remaining notes are on the crystal's structure and ground state.", "Another structure of this formula, one from the Materials Project in space group I2_12_12_1, lies 91 meV per atom below the crystal.", "Spin–orbit coupling takes the ground state's density of states at the Fermi level from 0.24 to 0.18 per eV per atom."]}, "run_times": {"this_property": ["r²SCAN single point, 2 runs (4 atoms): 7 s (108 k-points) and 63 s (2,048 k-points) on 4 vCPUs (Intel Xeon).", "r²SCAN single point with band energies, 3 runs (4 atoms, 500 k-points): from 17 s (bands at 30 k-points) to 35 s (bands at 213 k-points) on 4 vCPUs (Intel Xeon), summing to 72 s.", "r²SCAN single point with band energies (4 atoms, 500 k-points, bands at 836 k-points): 33 s on 16 vCPUs (Intel Xeon).", "r²SCAN+SOC single point with band energies, 4 runs (4 atoms, 500 k-points): from 17 s (bands at 48 k-points) to 48 s (bands at 268 k-points) on 16 vCPUs, summing to 1.9 min.", "BoltzTraP2, band interpolation and Boltzmann transport (4 atoms, 8 bands, 725 irreducible k-points): 33 s on 4 vCPUs (AMD EPYC).", "BoltzTraP2, band interpolation and search for valleys (4 atoms, 8 bands, 725 irreducible k-points): 26 s on 4 vCPUs (AMD EPYC).", "Together these used 52 vCPU-minutes."]}}